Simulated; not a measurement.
{"formula": "C2H2K2N8O5", "space_group": "Pnna", "property": "electric field gradients and quadrupole couplings", "method": {"name": "r²SCAN+rVV10", "program": "dft", "known_error": "In our tests on 74 crystals, 83 quadrupole couplings of various elements lay typically 10% from the measured ones, and within 25% four times in five, though small ones can be far off."}, "notes": ["The gradients are for atoms at rest. Vzz is the tensor's principal value of largest size. A coupling is the size of eQVzz/h, for the isotope's tabulated quadrupole moment Q (Stone, IAEA, INDC(NDS)-0833, 2021). A site's number counts its element's sites in the structure's order.", "Our tests had no ²H, and no ¹⁴N in a molecule. Where water or a CH₃, NH₃ or NH₄ group turns, a measured coupling is an average, and can be far smaller.", "The remaining notes are on the crystal's structure and ground state.", "The gap in r²SCAN+rVV10 is typically 20 to 30% too narrow, by our tests."], "caution": "Some of these results are doubtful; see the notes after them.", "values": {"sites": {"K1": {"Vzz_1e21_V_per_m2": -1.21, "asymmetry": 0.34, "isotope": "39K", "quadrupole_coupling_size_MHz": 1.76, "highest_NQR_line_MHz": 0.895}, "K2": {"Vzz_1e21_V_per_m2": 3.93, "asymmetry": 0.1, "isotope": "39K", "quadrupole_coupling_size_MHz": 5.73, "highest_NQR_line_MHz": 2.87}, "C": {"Vzz_1e21_V_per_m2": 1.68, "asymmetry": 0.03}, "O1": {"Vzz_1e21_V_per_m2": -13.5, "asymmetry": 0.9, "isotope": "17O", "quadrupole_coupling_size_MHz": 8.34, "highest_NQR_line_MHz": 2.24}, "O2": {"Vzz_1e21_V_per_m2": 21.3, "asymmetry": 0.97, "isotope": "17O", "quadrupole_coupling_size_MHz": 13.2, "highest_NQR_line_MHz": 3.51}, "O3": {"Vzz_1e21_V_per_m2": 21.7, "asymmetry": 0.85, "isotope": "17O", "quadrupole_coupling_size_MHz": 13.4, "highest_NQR_line_MHz": 3.64}, "N1": {"Vzz_1e21_V_per_m2": -11.0, "asymmetry": 0.06, "Vzz_axis": "at 69° to its shortest bond (to N)", "isotope": "14N", "quadrupole_coupling_size_MHz": 5.44, "highest_NQR_line_MHz": 4.15}, "N2": {"Vzz_1e21_V_per_m2": 0.97, "asymmetry": 0.81, "Vzz_axis": "towards a neighbouring O", "isotope": "14N", "quadrupole_coupling_size_MHz": 0.479, "highest_NQR_line_MHz": 0.456}, "N3": {"Vzz_1e21_V_per_m2": 9.56, "asymmetry": 0.33, "Vzz_axis": "at 19° to its shortest bond (to N)", "isotope": "14N", "quadrupole_coupling_size_MHz": 4.73, "highest_NQR_line_MHz": 3.94}, "N4": {"Vzz_1e21_V_per_m2": -10.9, "asymmetry": 0.19, "Vzz_axis": "at 66° to its shortest bond (to N)", "isotope": "14N", "quadrupole_coupling_size_MHz": 5.38, "highest_NQR_line_MHz": 4.29}, "H": {"Vzz_1e21_V_per_m2": 3.69, "asymmetry": 0.11, "isotope": "2H", "quadrupole_coupling_size_MHz": 0.255, "highest_NQR_line_MHz": 0.198}}}, "structure": {"cell": {"a": 24.292, "b": 7.867, "c": 4.703}, "sites": [["K", "4d", 0.0145, 0.25, 0.25], ["K", "4d", 0.2075, 0.25, 0.25], ["C", "8e", 0.1305, 0.6376, 0.0476], ["O", "4c", 0.25, 0, 0.9054], ["O", "8e", 0.0499, 0.0397, 0.7325], ["O", "8e", 0.1131, 0.1402, 0.0108], ["N", "8e", 0.0819, 0.6938, 0.1444], ["N", "8e", 0.0992, 0.0513, 0.8016], ["N", "8e", 0.1402, 0.5247, 0.8328], ["N", "8e", 0.1798, 0.6935, 0.1519], ["H", "8e", 0.2178, 0.519, 0.7141]], "relaxed_in": "r²SCAN+rVV10", "starting_structure": "a measured one from the Crystallography Open Database"}, "ground_state": {"method": "r²SCAN+rVV10", "program": "dft", "energy_above_hull_meV_per_atom": 593, "magnetic_order": "none"}, "notes_on_the_results": {"notes": ["By Löwdin's projections, N1's p orbital along the axis of Vzz holds 1.57 electrons, and the two across it 1.08 each on average; N3's p orbital along the axis of Vzz holds 0.98 electrons, and the two across it 1.46 each on average; N4's p orbital along the axis of Vzz holds 1.59 electrons, and the two across it 1.06 each on average. These counts move charge from anions to cations, so they compare only between sites with like neighbours, and to about 0.03 electron. In our tests such counts followed large changes of a gradient, but not always those of about 10%.", "Where the asymmetry is near 1, Vzz's sign and axis say little."]}, "run_times": {"this_property": ["r²SCAN+rVV10 single point with electric field gradients (76 atoms, 48 k-points): 42 s on 16 vCPUs (AMD EPYC).", "r²SCAN+rVV10 single point (76 atoms, 48 k-points): 58 s on 16 vCPUs (AMD EPYC).", "Together these used 27 vCPU-minutes."]}}